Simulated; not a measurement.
{"formula": "Er3SiO4(SeO3)2F", "space_group": "Pnna", "property": "Bader charges", "method": {"name": "r²SCAN, with Bader's analysis of the density", "program": "our DFT code", "known_error": "In our tests on ten compounds of lanthanides with 4f in the core, our DFT code's charge on the lanthanide was 0.03 to 0.08 e higher than VASP's, and no other element's differed by more."}, "notes": ["Sites are numbered by element in the order of the structure's list, and are given only where an element's atoms differ by 0.05 e or more.", "A Bader charge is not an oxidation state: in a salt it's usually smaller, and in an alloy it also counts how the atoms share the space.", "Our own script averages the atoms' charges, and gives any maximum of the density on a bond between two like atoms of a non-metal or metalloid to those atoms.", "The remaining notes are on the crystal's structure and ground state.", "Er is calculated as trivalent, with its 4f electrons held in the core, so their moment and levels are left out. Its PAW file is pslibrary's, regenerated with an added f projector that was set by agreement with VASP.", "The gap in r²SCAN is usually too narrow, but the 4f levels that are left out, above all Pr's and Tb's, can really lie inside a wide gap, and make the real one narrower still."], "values": {"mean_charges_e": {"Er": 2.29, "Si": 3.31, "Se": 2.11, "O": -1.36, "F": -0.82}, "charges_of_unlike_sites_e": {"O1": -1.21, "O2": -1.57, "O3": -1.21, "O4": -1.23, "O5": -1.57}, "mean_basin_volumes_Å3": {"Er": 12.4, "Si": 2.9, "Se": 14.3, "O": 14.5, "F": 14.2}}, "structure": {"cell": {"a": 5.859, "b": 15.27, "c": 10.21}, "sites": [["Er", "4c", 0.25, 0, 0.126], ["Er", "8e", 0.0686, 0.1524, 0.3867], ["Si", "4c", 0.25, 0, 0.6428], ["Se", "8e", 0.0278, 0.175, 0.883], ["O", "8e", 0.0181, 0.087, 0.9858], ["O", "8e", 0.0227, 0.5267, 0.7739], ["O", "8e", 0.1214, 0.7454, 0.0339], ["O", "8e", 0.1841, 0.6387, 0.2823], ["O", "8e", 0.23, 0.0888, 0.5537], ["F", "4d", 0.941, 0.25, 0.25]], "relaxed_in": "r²SCAN", "starting_structure": "a calculated one from the Materials Project"}, "ground_state": {"method": "r²SCAN", "program": "our DFT code", "energy_above_hull_meV_per_atom": 0, "magnetic_order_without_4f_moments": "none"}, "run_times": {"this_property": ["Our DFT code, r²SCAN single point with Bader charges (68 atoms, 48 k-points): 1.7 min on 16 vCPUs (Intel Xeon)."]}}